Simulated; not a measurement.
{"formula": "YMoFe11", "space_group": "Imm2", "property": "Bader charges", "method": {"name": "r²SCAN, with Bader's analysis of the density", "program": "our DFT code", "known_error": "In our tests on over 100 crystals, our DFT code's and VASP's mean charges of an element differed by 0.01 e in the median, and by about 0.3 e at most, in perchlorates, where our DFT code's match a calculation with all the electrons."}, "notes": ["Sites are numbered by element in the order of the structure's list, and are given only where an element's atoms differ by 0.05 e or more.", "A Bader charge is not an oxidation state: in a salt it's usually smaller, and in an alloy it also counts how the atoms share the space.", "Our own script averages the atoms' charges, and gives any maximum of the density on a bond between two like atoms of a non-metal or metalloid to those atoms.", "Electrons between the atoms, as in an electride, count as an atom's unless the density has a maximum there.", "The remaining notes are on the crystal's structure and ground state.", "r²SCAN puts the magnetic metals Cr, Fe and Co too low in energy beside many of their compounds, so one that has been made can seem unstable, most of all where that element is among its competing phases.", "r²SCAN can give a metal moments that are too large, or that the real one lacks, and can choose the wrong order."], "values": {"mean_charges_e": {"Y": 1.67, "Mo": 0.26, "Fe": -0.18}, "charges_of_unlike_sites_e": {"Fe1": -0.03, "Fe2": -0.2, "Fe3": -0.28, "Fe4": -0.19, "Fe5": 0.05, "Fe6": -0.29}, "mean_basin_volumes_Å3": {"Y": 14.2, "Mo": 15.9, "Fe": 13.1}}, "structure": {"cell": {"a": 4.806, "b": 8.468, "c": 8.549}, "sites": [["Y", "2a", 0, 0, 0], ["Mo", "2a", 0, 0, 0.3712], ["Fe", "2a", 0, 0, 0.6486], ["Fe", "2b", 0, 0.5, 0.2748], ["Fe", "2b", 0, 0.5, 0.7366], ["Fe", "4d", 0, 0.2889, 0.5094], ["Fe", "4d", 0, 0.3559, 0.0093], ["Fe", "8e", 0.2485, 0.2485, 0.7562]], "relaxed_in": "r²SCAN", "starting_structure": "a calculated one from the Materials Project"}, "ground_state": {"method": "r²SCAN", "program": "our DFT code", "energy_above_hull_meV_per_atom": 55, "magnetic_order": "ferrimagnetic"}, "run_times": {"this_property": ["Our DFT code, r²SCAN single point with Bader charges (13 atoms, 500 k-points, spin-polarised): 1.8 min on 16 vCPUs (AMD EPYC)."]}}